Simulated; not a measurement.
{"formula": "NiMnAsO6", "space_group": "P-31c", "property": "magnetic moments under pressure", "method": {"name": "r²SCAN+U (U = 2.4 eV on Ni and 1.7 eV on Mn), from cells of slightly less and more volume with the shape and atoms relaxed, at 0 K", "program": "dft", "known_error": "In our tests of r²SCAN on three strongly magnetic metals, the net moment's fall with pressure was within 12% of the measured one in two of them, but three times too small in YFe₂, and in 29 crystals whose d ln m/d ln V was 1 or more, another meta-GGA found no magnetic order in half, and typically differed by a factor of two in the rest."}, "notes": ["The remaining notes are on the crystal's structure and ground state.", "r²SCAN+U can choose the wrong magnetic order, or give one to a crystal that really has none."], "caution": "The crystal's structure or ground state is in some doubt; see the notes after the results.", "values": {"log_moment_slope_with_log_volume": 0.37, "hydrostatic_bulk_modulus_GPa": 164}, "structure": {"cell": {"a": 4.833, "c": 8.554}, "sites": [["Ni", "2b", 0, 0, 0], ["Mn", "2c", "1/3", "2/3", 0.25], ["As", "2d", "2/3", "1/3", 0.25], ["O", "12i", 0.0089, 0.3595, 0.6334]], "relaxed_in": "r²SCAN+U (U = 2.4 eV on Ni and 1.7 eV on Mn)", "starting_structure": "a calculated one from the Alexandria database"}, "ground_state": {"method": "r²SCAN+U", "program": "dft", "energy_above_hull_meV_per_atom": 84, "magnetic_order": "ferrimagnetic"}, "notes_on_the_results": {"notes": ["With 2% less and more volume (steps of 0.02 in ln V), and the shape and atoms relaxed, in the same magnetic order, the pressure changes by +3.44 and −3.10 GPa, which is a bulk modulus of 164 GPa. Each 1% of volume changes a by 0.22% and c by 0.56%.", "The integral of the spin density's size, which is 0.66 μB per atom, changes by −0.75% when squeezed and by +0.74% when stretched, so d ln m/d ln V is 0.37.", "The remaining notes are on the crystal's structure and ground state.", "The Mn ions lie on a symmetry axis and, by a rough count from the net moment, may have their d level partly filled. Uniform strains that split it led to no clearly lower state, but no run started from a Jahn–Teller distortion that alternates from ion to ion. So r²SCAN+U could have missed a gap that needs such a distortion, or an order of the orbitals or charges.", "The crystal comes out as a metal with its U, which suits insulators: a U favours moments, and an order of charges or orbitals that would open a gap can be missed."]}, "run_times": {"this_property": ["r²SCAN+U relaxation in a fixed cell, 5 runs (18 atoms, 600 k-points, spin-polarised): from 18 s (2 steps) to 45 s (3 steps) on 16 vCPUs, summing to 2.9 min."]}}